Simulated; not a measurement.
{"formula": "Ca3Pt2In3", "space_group": "P-62m", "property": "plasma frequency and Fermi velocity", "method": {"name": "r²SCAN", "program": "The DFT code and BoltzTraP2 26.3.1", "known_error": "In our tests on 28 metals, its plasma frequencies missed the measured ones by 13% in the median and were mostly too high, most of all in the magnets Fe and FeSn, at 1.7 and 2.6 times the measured."}, "notes": ["BoltzTraP2 interpolated the bands from 1472 irreducible k-points. The sums over the Fermi surface are at 300 K, without spin–orbit coupling. The plasma frequency is Drude's, unscreened. All electrons are taken to have one mean free path λ, which isn't calculated. Correlations that make electrons heavier are left out."], "structure": {"cell": {"a": 7.465, "c": 4.037}, "sites": [["Ca", "3f", 0.4085, 0, 0], ["Pt", "2d", "1/3", "2/3", 0.5], ["In", "3g", 0.7511, 0, 0.5]], "relaxed_in": "r²SCAN", "starting_structure": "a calculated one from the Alexandria database"}, "values": {"plasma_frequency_eV": 4.42, "rms_fermi_velocity_1e5_m_per_s": 5.4, "resistivity_times_mean_free_path_1e-16_ohm_m2": 16.8, "lowest_plasma_frequency_eV": 3.97, "highest_plasma_frequency_eV": 5.21, "resistivity_times_mean_free_path_along_best_axis_1e-16_ohm_m2": 12.1, "resistivity_times_mean_free_path_along_worst_axis_1e-16_ohm_m2": 20.8}, "ground_state": {"method": "r²SCAN", "program": "dft", "energy_above_hull_meV_per_atom": 96, "magnetic_order": "none"}, "notes_on_the_results": {"notes": ["The plasma frequency is 3.97 eV in the ab plane and 5.21 along c, with a root mean square of 4.42. On their own k-mesh, these sums have 0.62 states per eV and atom at the Fermi level.", "The resistivity times λ is 20.8 × 10⁻¹⁶ Ω m² in the ab plane and 12.1 along c, with a harmonic mean of 16.8."]}, "run_times": {"this_property": ["r²SCAN single point with band energies, 2 runs (8 atoms, 270 k-points): 20 s (bands at 56 k-points) and 41 s (bands at 108 k-points) on 4 vCPUs.", "r²SCAN single point with band energies, 7 runs (8 atoms, 270 k-points): from 15 s (bands at 320 k-points) to 68 s (bands at 1,472 k-points) on 16 vCPUs, summing to 3.0 min.", "BoltzTraP2, band interpolation and Boltzmann transport, 5 runs (8 atoms, 6 bands): from 9 s (108 irreducible k-points) to 25 s (1,472 irreducible k-points) on 4 vCPUs (Intel Xeon), summing to 69 s.", "Together these used 57 vCPU-minutes."]}}